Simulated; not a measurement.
{"material": "amorphous Si₉₃N₇ at 2.479 g/cm³", "family": "covalent amorphous films", "design": {"base": "Si", "second": "N", "second_percent": 7, "third": null, "third_percent": 0, "fourth": null, "fourth_percent": 0, "packing": 104}, "nominal_atomic_percent": {"N": 7.0, "Si": 93.0}, "method": "One cell of this glass, which learned potentials quenched from the melt and DFT then relaxed. One cell's values scatter about the glass's. Springs hindered gas molecules from forming while it was hot, and where there is Si they also hinder any O from bonding to C or H. The density is an input. So fast a quench leaves far more dangling bonds than a real film has, and the composition may really crystallise or unmix. VASP then calculated the cells in r²SCAN+rVV10 at one k-point, without spin. A cell counts as relaxed if no force is over 0.15 eV/Å. A learned potential proposes how the ions follow a strain or a field, and directions in which it slides are pinned. That can leave one cell's modulus a fifth too high. The moduli are Voigt's averages, an upper bound. Neighbours are counted within 0.4 Å of the sum of their covalent radii but not across four-membered rings, and their means are over the atoms other than hydrogen. The mean bond length averages each kind of bond's median, and leaves out bonds to hydrogen. The formation energy is from the elements' crystals and molecules, whose runs had their own cutoff and k-meshes, with no correction. The electrons' responses are plain r²SCAN's. The spectrum is of independent electrons on a finer mesh, with the empty bands raised by HSE06's shift. The index is at 633 nm, from ε∞ in a finite field, with that spectrum's dispersion. A defect's absorption can pull a cell's index below √ε∞.", "check_against_measurements": {"summary": "Against measurements on deposited films, at their measured densities, this method's mean error, and its root-mean-square error in a change, were: Young's modulus 15% high and 31% (9 cases, and 4 with no value); index 31% high and 76% (10 cases, and 7 with no value); dielectric constant κ 4% low and 23% (13 cases, and 1 with no value). Over amorphous materials of all sorts, they were 1% high and 2% for 50 bond lengths, and 1% high and 13% for 53 coordination numbers. The index did no better than predicting no change. No formation energy or thermal conductivity was compared.", "properties": {"Young's modulus": {"bar": "missed, with an error in a change of 31%, against a bar of 22% and 143% for predicting no change", "least_change_taken_as_resolved": "37%"}, "dielectric constant κ": {"bar": "missed, with an error in a change of 23%, against a bar of 15% and 40% for predicting no change", "least_change_taken_as_resolved": "27%"}, "mean bond length": {"bar": "missed, with an error in a change of 2.7% among films, against a bar of 2% and 22% for predicting no change", "least_change_taken_as_resolved": "4%"}, "mean coordination number": {"bar": "missed, with an error in a change of 13% (15% among films), against a bar of 10% and 69% for predicting no change", "least_change_taken_as_resolved": "17%"}}, "failed": {"refractive index": "an error in a change of 76%, against a bar of 3.5% and 18% for predicting no change"}}, "atoms_in_the_cell": {"N": 6, "Si": 92}, "density_g_per_cm3": 2.479, "youngs_modulus_gpa": 129.932, "mean_coordination": 3.918, "mean_bond_length_angstrom": 2.285, "formation_energy_ev_per_atom": 0.158, "pressure_gpa": 2.615, "bulk_modulus_gpa": 92.145, "shear_modulus_gpa": 51.357, "failures": [], "structure_from_the_learned_potential": {"cubic_cell_side_angstrom": 12.135, "positions_angstrom": {"N": [[9.772, 0.192, 0.189], [0.112, 3.985, 0.228], [4.441, 11.107, 6.472], [4.455, 1.71, 6.934], [6.929, 0.589, 0.57], [0.91, 6.45, 10.784]], "Si": [[8.287, 6.575, 4.797], [7.515, 5.478, 2.889], [3.402, 11.829, 3.467], [0.336, 10.272, 3.252], [5.344, 0.445, 6.148], [10.085, 3.678, 5.531], [8.685, 5.198, 6.629], [11.283, 11.766, 6.319], [12.042, 6.057, 3.763], [9.289, 4.678, 1.7], [11.241, 1.732, 2.805], [5.108, 2.821, 8.12], [6.379, 2.081, 11.943], [2.111, 1.125, 4.721], [8.881, 1.863, 8.514], [4.102, 11.691, 9.846], [4.734, 3.131, 0.99], [6.604, 10.776, 3.122], [8.533, 1.135, 0.965], [9.91, 8.564, 0.864], [10.05, 8.596, 8.388], [1.599, 6.673, 5.252], [3.368, 8.59, 11.999], [12.088, 0.129, 9.718], [4.014, 8.245, 8.186], [8.349, 9.413, 7.117], [4.805, 10.377, 8.024], [11.739, 3.355, 7.195], [1.754, 9.092, 4.864], [2.968, 4.108, 9.193], [11.39, 0.74, 0.602], [0.615, 9.933, 6.744], [3.34, 6.989, 1.604], [7.956, 9.603, 12.134], [6.493, 3.941, 4.287], [4.877, 2.707, 3.212], [1.355, 8.144, 10.813], [0.628, 11.028, 1.031], [4.555, 5.463, 10.38], [7.646, 0.797, 6.624], [12.085, 5.717, 12.069], [2.121, 0.429, 9.008], [9.882, 3.035, 10.347], [10.867, 10.283, 9.88], [6.942, 8.057, 5.93], [0.057, 0.242, 4.3], [8.191, 6.47, 10.382], [2.726, 12.043, 1.199], [2.558, 3.137, 3.636], [6.524, 5.332, 9.192], [5.489, 0.57, 3.822], [11.113, 1.258, 7.942], [9.052, 11.209, 5.915], [5.589, 6.678, 7.26], [9.795, 6.344, 0.131], [2.706, 2.168, 0.444], [5.053, 5.532, 5.244], [1.344, 3.8, 1.515], [1.192, 6.172, 1.843], [8.454, 3.266, 0.019], [8.167, 2.384, 4.977], [4.741, 7.786, 10.336], [6.999, 8.492, 10.375], [1.951, 3.665, 7.072], [2.89, 4.76, 5.248], [10.922, 4.014, 3.353], [8.838, 10.989, 3.639], [4.948, 7.07, 3.297], [11.796, 9.384, 11.804], [1.97, 2.318, 10.368], [10.337, 9.305, 3.048], [0.849, 6.782, 7.433], [9.564, 6.34, 8.534], [6.359, 11.092, 0.838], [5.683, 1.335, 9.862], [11.947, 2.567, 11.333], [5.603, 9.028, 4.295], [6.989, 10.211, 8.719], [9.034, 1.132, 3.184], [0.992, 5.452, 9.361], [11.0, 4.606, 9.04], [9.139, 11.307, 11.058], [1.721, 8.663, 8.462], [11.315, 8.125, 6.58], [6.399, 6.859, 1.432], [7.328, 3.621, 7.83], [7.671, 0.149, 9.507], [2.717, 1.486, 6.938], [10.37, 7.531, 4.523], [3.812, 10.183, 5.077], [4.745, 5.393, 0.547], [4.183, 10.791, 12.034]]}}, "structure_relaxed_by_dft": {"cubic_cell_side_angstrom": 12.135, "positions_angstrom": {"N": [[9.751, 0.202, 0.192], [0.176, 3.985, 0.235], [4.392, 11.114, 6.484], [4.429, 1.748, 6.892], [6.917, 0.584, 0.538], [0.999, 6.359, 10.697]], "Si": [[8.289, 6.587, 4.799], [7.541, 5.48, 2.885], [3.388, 11.854, 3.505], [0.342, 10.264, 3.224], [5.299, 0.445, 6.133], [10.062, 3.693, 5.502], [8.708, 5.208, 6.643], [11.266, 11.744, 6.296], [12.004, 6.071, 3.744], [9.302, 4.68, 1.689], [11.186, 1.711, 2.816], [5.121, 2.768, 8.124], [6.354, 2.082, 11.921], [2.056, 1.141, 4.734], [8.929, 1.944, 8.604], [4.042, 11.67, 9.845], [4.777, 3.154, 1.03], [6.59, 10.763, 3.113], [8.51, 1.155, 0.987], [9.921, 8.577, 0.825], [10.077, 8.572, 8.438], [1.59, 6.692, 5.184], [3.363, 8.572, 12.021], [12.032, 0.207, 9.708], [4.019, 8.225, 8.226], [8.365, 9.354, 7.159], [4.763, 10.37, 8.032], [11.734, 3.347, 7.136], [1.758, 9.096, 4.824], [3.135, 4.018, 9.17], [11.387, 0.724, 0.641], [0.641, 9.952, 6.72], [3.308, 7.006, 1.653], [7.955, 9.609, 12.12], [6.503, 3.945, 4.29], [4.867, 2.703, 3.253], [1.379, 8.098, 10.77], [0.643, 11.012, 1.008], [4.539, 5.444, 10.44], [7.595, 0.701, 6.673], [12.12, 5.702, 12.017], [2.078, 0.454, 8.993], [9.957, 2.985, 10.439], [10.889, 10.331, 9.845], [6.933, 8.041, 5.961], [0.022, 0.223, 4.275], [8.214, 6.461, 10.398], [2.731, 12.042, 1.23], [2.522, 3.167, 3.648], [6.517, 5.316, 9.266], [5.497, 0.566, 3.819], [11.096, 1.258, 7.871], [9.035, 11.137, 5.932], [5.575, 6.669, 7.292], [9.829, 6.339, 0.105], [2.777, 2.162, 0.465], [5.082, 5.55, 5.255], [1.455, 3.875, 1.476], [1.134, 6.254, 1.822], [8.422, 3.285, 0.017], [8.139, 2.374, 5.051], [4.75, 7.768, 10.371], [6.993, 8.48, 10.381], [1.945, 3.722, 7.037], [2.912, 4.816, 5.229], [10.905, 4.002, 3.332], [8.82, 10.986, 3.646], [4.96, 7.103, 3.309], [11.818, 9.372, 11.746], [2.034, 2.308, 10.397], [10.335, 9.326, 3.015], [0.837, 6.807, 7.35], [9.598, 6.321, 8.571], [6.36, 11.08, 0.823], [5.643, 1.298, 9.867], [12.024, 2.497, 11.399], [5.607, 9.048, 4.331], [6.943, 10.163, 8.705], [8.978, 1.134, 3.223], [0.964, 5.434, 9.226], [10.993, 4.534, 9.02], [9.149, 11.319, 11.028], [1.732, 8.65, 8.442], [11.29, 8.181, 6.576], [6.419, 6.902, 1.448], [7.341, 3.645, 7.87], [7.636, 0.139, 9.422], [2.686, 1.502, 6.947], [10.351, 7.572, 4.517], [3.796, 10.181, 5.077], [4.735, 5.417, 0.618], [4.174, 10.777, 12.04]]}}, "run_times": ["melt and quenches on learned NEPs in LAMMPS, and an anneal on PET-MAD-S 1.6, 6 runs (98 to 104 atoms): 4,219 to 4,647 s each on 4 vCPUs (AMD EPYC).", "r²SCAN+rVV10 relaxation in VASP, 6 runs (98 to 104 atoms): 282 to 1,615 s each on 16 vCPUs (AMD EPYC, Intel Xeon).", "r²SCAN response to a field in VASP (104 atoms): 1,263 s on 16 vCPUs (Intel Xeon).", "r²SCAN+rVV10 force constants in VASP (104 atoms): 1,137 s on 16 vCPUs (AMD EPYC).", "r²SCAN+rVV10 elastic constants in VASP, 6 runs (98 to 104 atoms): 795 to 2,096 s each on 16 vCPUs (AMD EPYC, Intel Xeon).", "HSE06 levels in VASP, 4 runs (98 to 104 atoms): 75 to 192 s each on 16 vCPUs (AMD EPYC).", "r²SCAN optical spectrum in VASP, 4 runs (98 to 104 atoms): 340 to 812 s each on 16 vCPUs (AMD EPYC).", "r²SCAN response to a field in VASP, with no result, 3 runs: 105 to 6,595 s each on 16 vCPUs (AMD EPYC)."]}